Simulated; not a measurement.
{"formula": "NdTiO3", "space_group": "Pnma", "property": "surface energy and band edges", "of": {"face": "(0 1 0)", "termination": "half a plane of NdO, with O at 1.57 Å beneath it as cut"}, "method": {"name": "r²SCAN+U (U = 1.4 eV on Ti) on a slab, with HSE06 for the band edges that are marked so", "program": "our DFT code", "known_error": "Magnets with a gap are untested, and on ten faces of other crystals ionisation energies were on average 0.8 eV too low in r²SCAN and 0.4 eV off in HSE06, and up to 1.7 and 1.1 too low. No slab in those tests had a U."}, "notes": ["The slab was started in the crystal's magnetic order, and no other was tried at the face.", "The band edges are the crystal's own, and leave out the face's states in the gap.", "The moments are sizes, for each element's outermost atoms, however deep those lie. Each is within a sphere whose radius is about 0.4 of its atom's shortest bond, so a change in that bond at the face changes the value by that alone.", "The cut leaves half of one plane on each side, and a face that ends in a whole plane can have very different values.", "The cut breaks 25.2 Nd–O (2.40 to 2.72 Å) and 6.3 Ti–O (2.03 Å) bonds per nm², for the two new faces together.", "The band edges leave out the 4f levels of Nd, which may really lie in the gap and set the ionisation energy or the affinity.", "The slab is bare and stoichiometric. A learned potential (PET-OMat) chose its cut and starting positions, from which r²SCAN+U relaxed it, with its middle held. A reconstruction may have been missed.", "The remaining notes are on the crystal's structure and ground state.", "Nd is calculated as trivalent, with its 4f electrons held in the core, so their moment and levels are left out. Its PAW file is pslibrary's, regenerated with an added f projector that was set by agreement with VASP.", "r²SCAN+U can choose the wrong magnetic order, or give one to a crystal that really has none.", "A U can give moments to a compound with one d electron that really has none, as it does the metal SrVO₃, and VO₂, whose ions really pair."], "caution": "Some of these results are doubtful; see the notes after them.", "structure": {"cell": {"a": 5.772, "b": 7.78, "c": 5.498}, "sites": [["Nd", "4c", 0.0661, 0.25, 0.4818], ["Ti", "4a", 0, 0, 0], ["O", "4c", 0.4742, 0.25, 0.6012], ["O", "8d", 0.1971, 0.5486, 0.7007]], "relaxed_in": "r²SCAN+U (U = 1.4 eV on Ti)", "starting_structure": "a calculated one from the Materials Project", "slab": {"atoms": 60, "thickness_A": 23.3, "surface_cell": {"a": 5.5, "b": 5.77, "gamma": 90.0}}}, "values": {"surface_energy_J_per_m2": 1.98, "ionisation_energy_eV": 2.29, "electron_affinity_eV": 1.3, "ionisation_energy_hse06_eV": 2.75, "electron_affinity_hse06_eV": 0.84, "gap_at_face_eV": 0.39, "empty_surface_states_below_conduction_bottom_eV": 0.6, "tensile_surface_stress_averaged_over_directions_N_per_m": 2.3, "outer_atoms_move_out_from_slab_middle_A": {"Nd": -0.3, "O": -0.12}, "moment_within_spheres_of_topmost_atoms_μB": {"Ti": {"least": 0.04, "greatest": 0.76}}, "their_moment_within_spheres_in_the_crystal_μB": {"Ti": 0.68}}, "ground_state": {"method": "r²SCAN+U", "program": "our DFT code", "energy_above_hull_meV_per_atom": 0, "magnetic_order_without_4f_moments": "ferromagnetic"}, "notes_on_the_results": {"notes": ["In HSE06 the crystal and the slab may have their open shells in different states, so its band edges are less sure.", "In the slab's middle, the orbitals that have a U started from the crystal's own filling. Near its faces they went on from a thinner slab's, which had started from that too. The free atoms were slightly shaken. Some or all of the outer Ti ions ended in another filling than the crystal's. The outer ions' other fillings weren't searched, and one may lie lower.", "Another cut of this face, which the learned potential puts about as low or lower, wasn't calculated to the end or failed a check.", "The remaining notes are on the crystal's structure and ground state.", "The lowest calculated mixture of competing phases rests on the fitted energy of Ti, with which that metal's compounds are usually off by 0.1 eV for each of its atoms, and seldom by over 0.3. Alloys and other metal-rich compounds of Ti are left out in r²SCAN+U, and one of them might lower the mixture."]}, "run_times": {"this_property": ["The learned potential PET-OMat, first guess at the structure, which DFT may not use (20 atoms): 8 s on 4 vCPUs (Intel Xeon).", "The learned potential PET-OMat, screening and relaxations of candidate slabs, 4 runs: from 86 s (at most 96 atoms, 1 face) to 4.7 min (at most 96 atoms, 12 faces) on 16 vCPUs (AMD EPYC), summing to 11 min.", "Our DFT code, r²SCAN+U relaxation in a fixed cell, 8 runs (spin-polarised): from 41 s (20 atoms, 140 k-points, 5 steps) to 5.4 min (40 atoms, 20 k-points, cell with vacuum, 11 steps) on 16 vCPUs (AMD EPYC), summing to 24 min.", "Our DFT code, r²SCAN+U single point, 13 runs (spin-polarised): from 12 s (20 atoms, 140 k-points) to 23 min (60 atoms, 100 k-points, cell with vacuum) on 16 vCPUs (AMD EPYC), summing to 42 min.", "Our DFT code, r²SCAN+U single point with band energies, 3 runs (spin-polarised): from 11 s (20 atoms, 90 k-points, bands at 1 k-point) to 5.8 min (60 atoms, 30 k-points, bands at 38 k-points, cell with vacuum) on 16 vCPUs (AMD EPYC), summing to 10 min.", "Our DFT code, r²SCAN+U single point with band energies (20 atoms, 36 k-points, bands at 1 k-point, spin-polarised): 16 s on 4 vCPUs (AMD EPYC).", "Our DFT code, HSE06 single point, 3 runs (spin-polarised): from 2.4 min (20 atoms, 36 k-points) to 82 min (40 atoms, 9 k-points, cell with vacuum) on 16 vCPUs (AMD EPYC), summing to 2.5 h.", "Together these used 63 vCPU-hours.", "These runs were for 4 cuts of its faces together."]}}